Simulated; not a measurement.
{"formula": "La4AgTe3", "space_group": "P2/c", "property": "orbital make-up of the electronic states", "method": {"name": "r²SCAN+rVV10, with Löwdin's projections of the states", "program": "our DFT code", "known_error": "In our tests on 61 crystals, our DFT code and VASP agreed within 0.05 eV on a centre and 1 point on a share nine times in ten, but another choice of orbitals often changes a share by 10 to 60% of itself, and typically moves a centre by 0.1 eV, or by 0.3 for an early metal's d and 0.7 for a metal's p."}, "notes": ["Our DFT code projects the states on free atoms' orbitals, made orthogonal by Löwdin's method, and our own script averages over energy, so counts and shares are approximate.", "A shell's centre is the mean energy of the middle 80% of its filled states, over all its element's atoms, and its marks are the means around their 10% and 90% points. Its count includes its share of the bonds, so a formally empty shell has one too.", "Energies are from the Fermi level, and states are counted down to −12 eV, or −17 for La 5d, Te 5s and Te 5p. A shell may have gaps between its marks, so its centre is a mean and needn't be a level. Weight in a distant band can pull a mark far out, and the centre too.", "Densities of states are of both spins, and are converged to about 5%, except beside narrow peaks and in dips. Those at the Fermi level are averaged over about 0.1 eV, so beside a steep edge they take in its tail.", "The rest of the states lies in shells that aren't named, such as most elements' outer s, or in no orbital, as between the atoms. Most metals' empty p shells aren't projected on, so their neighbours' counts and shares take in part of that weight.", "The d shell of La is wide enough to take in part of the neighbours' states, so its weight in the filled states and at the Fermi level can be too high.", "The f shell of La is empty in the free atom, so its count is mixed in from other states, and its weight in the filled states and at the Fermi level depends much on the projection.", "These states are calculated without spin–orbit coupling, which would split Te 5p."], "values": {"filled_shells": {"Ag 4d": {"electrons_per_atom": 9.7, "centre_eV": -5.2, "lower_mark_eV": -5.3, "upper_mark_eV": -5.0}, "La 5d": {"electrons_per_atom": 2.2, "centre_eV": -2.41, "lower_mark_eV": null, "upper_mark_eV": -0.2}, "La 4f": {"electrons_per_atom": 0.1, "centre_eV": -2.24, "lower_mark_eV": -4.5, "upper_mark_eV": -0.1}, "Te 5s": {"electrons_per_atom": 1.6, "centre_eV": -12.04, "lower_mark_eV": -12.3, "upper_mark_eV": -11.8}, "Te 5p": {"electrons_per_atom": 4.3, "centre_eV": -3.8, "lower_mark_eV": -4.7, "upper_mark_eV": -3.1}}, "states_at_the_fermi_level_per_eV_per_atom": 0.82, "mean_states_per_eV_per_atom_in_ranges_from_the_fermi_level": {"−1.5 to 0 eV": 0.42, "−0.3 to 0 eV": 0.67, "0 to 0.3 eV": 0.78, "0 to 1.5 eV": 1.51}, "shares_at_the_fermi_level_percent": {"La 5d": 73, "La 4f": 9, "Te 5p": 4, "Ag 4d": 1, "the rest": 13}, "states_at_the_fermi_level_per_eV_per_atom_of_its_element": {"Ag 4d": 0.049, "La 5d": 1.2, "La 4f": 0.15, "Te 5s": 0.008, "Te 5p": 0.086}}, "structure": {"cell": {"a": 7.94, "b": 9.081, "c": 7.795, "beta": 109.45}, "sites": [["Ag", "2e", 0, 0.1244, 0.25], ["La", "4g", 0.2454, 0.3712, 0.4975], ["La", "4g", 0.2433, 0.1217, 1.0006], ["Te", "2e", 0, 0.6246, 0.25], ["Te", "2f", 0.5, 0.3773, 0.25], ["Te", "2f", 0.5, 0.8745, 0.25]], "relaxed_in": "r²SCAN+rVV10", "starting_structure": "a calculated one from the Alexandria database"}, "ground_state": {"method": "r²SCAN+rVV10", "program": "our DFT code", "energy_above_hull_meV_per_atom": 39, "magnetic_order": "none"}, "notes_on_the_results": {"notes": ["Part of La 5d lies far down, among the s bands, which pull its lower mark down to −7.0 eV, so that isn't given as a value.", "Within 1.5 eV of the Fermi level the density of states, per eV and atom and averaged over about 0.1 eV, is highest (8.29) at the upper end of that range. Unaveraged, it is under 0.002, as in a gap or a very light band, from about −2.38 to −1.03 eV."]}, "run_times": {"this_property": ["Our DFT code, r²SCAN+rVV10 single point with density of states (16 atoms, 100 k-points, 648-point k-mesh for the density of states): 2.4 min on 16 vCPUs (AMD EPYC)."]}}